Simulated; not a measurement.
{"formula": "GeSb4Te6S", "space_group": "P-3m1", "property": "refractive index and optical absorption", "method": {"name": "r²SCAN+rVV10 by independent particles, moved to HSE06's gap, without excitons, local fields, phonons or spin–orbit coupling", "program": "dft", "known_error": "In our test on PbTe, whose gap spin–orbit coupling nearly closes, this method falsely made it a solar cell of 28% efficiency."}, "notes": ["Local fields would lower the index and the absorption most for light polarised perpendicular to its layers. In our tests on four layered semiconductors, that index less the one within the layers was 0.2 to 0.6 too high, so a large birefringence may be half the real one, and a small one many times too small or of the wrong sign. If p, d or f levels of Sb and Te form a band edge, spin–orbit coupling mixes them, which can brighten a weak or forbidden transition, though not one that parity forbids.", "The remaining notes are on the crystal's structure and ground state.", "Without spin–orbit coupling, a narrow gap in r²SCAN+rVV10 of a compound of Sb, Te, Hg or Tl can be too wide as well as too narrow.", "With spin–orbit coupling a gap in r²SCAN+rVV10 is usually too narrow, so it needn't be nearer the real one than the gap without."], "caution": "Some of these results are doubtful; see the notes after them.", "values": {"refractive_index_at_long_wavelengths": 5.97, "electronic_permittivity": 35.6, "refractive_index_at_589_nm": 5.71, "refractive_index_at_589_nm_by_polarisation": {"across c": 5.07, "along c": 6.83}, "birefringence_at_long_wavelengths": 0.631, "birefringence_at_589_nm": 1.76, "abbe_number": null, "onset_of_direct_absorption_at_1_per_μm_eV": 0.61, "onset_above_band_gap_eV": 0.13, "onset_of_direct_absorption_at_10_per_μm_eV": 1.03, "direct_absorption_at_589_nm_per_μm": 120, "efficiency_of_an_ideal_solar_cell_0.5_μm_thick_by_direct_absorption_percent": 12.7}, "structure": {"cell": {"a": 4.217, "c": 23.745}, "sites": [["Ge", "1a", 0, 0, 0], ["Sb", "2d", "1/3", "2/3", 0.1566], ["Sb", "2d", "1/3", "2/3", 0.4313], ["Te", "2c", 0, 0, 0.229], ["Te", "2d", "1/3", "2/3", 0.6412], ["Te", "2d", "1/3", "2/3", 0.9288], ["S", "1b", 0, 0, 0.5]], "relaxed_in": "r²SCAN+rVV10", "starting_structure": "a calculated one, made by putting other elements into a structure from the Materials Project or the Crystallography Open Database and relaxing it with the learned potential PET-OMat"}, "ground_state": {"method": "r²SCAN+rVV10", "program": "dft", "energy_above_hull_meV_per_atom": 18, "magnetic_order": "none"}, "notes_on_the_results": {"notes": ["Spin–orbit coupling takes much of HSE06's gap, so this spectrum, which lacks it, may be far from the real one.", "Every transition is moved up by 0.14 eV, which makes the least direct gap 0.49 eV, as in HSE06. That is also its band gap, to within 0.02 eV.", "The transition across r²SCAN+rVV10's least direct gap, at A, is weak: its Kane energy 2|p|²/m is 0.57 eV, as a mean over polarisations (0.00 across c and 1.7 along c). The first transition at that point whose mean Kane energy is 1 eV or more lies 0.14 eV higher.", "The polarisations' onsets lie close together: their spread, from where one reaches 1 per μm to where all do, is 0.03 eV.", "Up to 7 eV, the mean ε₂, smoothed by 0.1 eV, has a peak of 61 at 2.1 eV.", "Light of 589 nm lies above the direct gap, so the index there is the real part of a complex one, which we haven't tested and which can change fast with the wavelength. The mean index doesn't rise from 656 nm to 486, where it is 6.17 and 3.53, so it has no Abbe number.", "Sunlight (AM1.5G) offers 66.8 mA/cm² above the band gap of 0.48 eV, of which a film 500 nm thick on a mirror, with no reflection at its front, absorbs 62.6. With only the radiative loss of a perfect absorber with that gap, a film's efficiency would be 12.7%.", "Spin–orbit coupling, which is left out, narrows the least direct gap by 0.33 eV, and may move the onsets by as much. A solar cell's efficiency could be far from this one.", "Spin–orbit coupling may invert these bands, which would make this spectrum's edge false.", "The onsets share the error of HSE06's gap. In our tests on 27 semiconductors to which it gave under 1 eV, HSE06 missed the measured gap by 0.2 eV on average."]}, "run_times": {"this_property": ["HSE06 single point with band energies, 4 runs (12 atoms, 98 k-points): from 66 s (bands at 5 k-points) to 1.7 min (bands at 9 k-points) on 16 vCPUs, summing to 5.5 min.", "r²SCAN+rVV10 single point with independent-particle optics (12 atoms, 144 k-points, 153 bands, k·p interpolation between the k-points): 79 s on 4 vCPUs (AMD EPYC).", "r²SCAN+rVV10 single point with independent-particle optics (12 atoms, 144 k-points, 1 k-point for the optics, 17 empty bands): 36 s on 4 vCPUs (AMD EPYC).", "Together these used 95 vCPU-minutes."]}}